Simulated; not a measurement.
{"subject": "Diffusion of one Ni adatom on monolayer MoSe₂", "series": ["Adatoms on monolayer MoSe₂, in which the adatom changes", "Ni adatoms on free-standing monolayers, in which the monolayer changes"], "substrate": "The cell has Mo₁₆Se₃₂ and one adatom, in 13.22 × 13.22 Å at 60°, and is 18.8 Å high. The sheet is free-standing, with no atom held, and its unstrained r²SCAN+rVV10 lattice constant is 3.304 Å. The clean slab was relaxed in each semilocal method, also from one random shake, which found nothing lower by over 0.02 eV.", "method": {"r²SCAN+rVV10": "Plane-wave PAW in the DFT code, with a cutoff of 510 eV (the middle of a smooth one), 2 × 2 k-points centred on Γ, Gaussian smearing of 0.01 eV extrapolated to zero, and a dipole correction. Spin is collinear, with a free moment. Each site and saddle is converged to 0.03 eV/Å on DFT's own forces, and each saddle's DFT curvature along its path is negative or nearly zero, unless a doubt says otherwise. Forces had an SCF tolerance of 1e-6 eV an atom, which is looser than the default. Each energy had the default, and the program's search for lower electronic states.", "rev-vdW-DF2": "Converged in the same way at its own lattice constant (-0.0%), with a cutoff of 420 eV. Its points began at r²SCAN+rVV10's, and it had no search of its own for other sites or paths.", "PBEsol": "Converged in the same way at its own lattice constant (-1.1%), with a cutoff of 420 eV. Its points began at r²SCAN+rVV10's, and it had no search of its own for other sites or paths.", "HSE06+D3(BJ)": "Single points on r²SCAN+rVV10's structures, at 420 eV, with the search for lower electronic states. D3 has its published weights, under which its coefficients can jump along a path, so the barriers are HSE06's without it. Only each route's highest saddle was repeated.", "search": "The learned potential PET-OMat-S v1.0.0 and then PET-MAD-S v1.6.0, corrected to this case's 13 r²SCAN+rVV10 points, proposed the structures. From 7 unlike places it found 2 sites and traced 2 paths between sites. Exchange with the surface's atoms isn't covered. Every energy here is DFT's, but which sites a saddle joins, and the stability of each point in other directions, rest on that corrected potential.", "left_out": "The energies have no zero-point or thermal part, and no spin–orbit coupling. The cell is neutral, and the surface has no defects but those named."}, "known_errors": ["Against 87 measured barriers on flat faces, mostly of metals, r²SCAN+rVV10's median error is 26% (0.08 eV), more often too high than too low, which misses our mark of 20%. Between cases that share an adatom or a substrate and differ by over 0.1 eV, it has the right order in 169 of 186 pairs, with a mean error of 47% of the mean difference. The measurements have errors too, and those of different laboratories sometimes differ severalfold. Only 9 of them aren't on metals (Ge(001), Si(001), TiO2(110), graphene), and there the median error is 31% (0.09 eV), or 26% in PBEsol.", "Against 26 measured adsorption energies of metal atoms, nearly all on metals, r²SCAN+rVV10's median error is 26% (0.53 eV; always guessing the measured median gives 15%), and it binds too strongly in 21. That misses our mark of 10%.", "A harder search from other starts, begun on another potential, was made for 10 random cases of this sort. It changed 1 of 8 barriers by over 0.03 eV (+0.03 eV), and 1 more had a value in only one of the searches. Rearranged structures are only met by chance, and it met one over 0.1 eV below the usual search's lowest in none of those cases. In one its lowest site was 0.4 eV (15%) higher.", "In 5 random cases on sheets, a wider cell changed barriers by a mean of 0.01 eV (2% of their mean size) and at most 0.02 eV, and adsorption energies by a mean of 0.03 eV (1% of their mean size) and at most 0.08 eV. In 1 case the larger cell gave no barrier."], "meanings": "An adsorption energy is from the clean slab and the free atom, and is negative where the atom binds. A barrier for hopping is the highest saddle on the lowest route that was found from the adatom's lowest site to a copy of it, less that site's energy. A structure counts as rearranged, and not as a site, if an atom of the slab has left its place, or if the adatom lies over 2 Å below where it would touch the slab from above (by covalent radii).", "doubts": ["Some of these results are doubtful; see the notes after them."], "energies_eV": {"barrier for hopping, in the easiest direction": {"r²SCAN+rVV10": 0.98, "rev-vdW-DF2": 0.883, "PBEsol": 0.962, "HSE06": 0.889}, "adsorption energy": {"r²SCAN+rVV10": -2.84, "rev-vdW-DF2": -3.01, "PBEsol": -3.594, "HSE06+D3(BJ)": -2.117}}, "agreement_between_methods": ["The barrier for hopping spans 0.097 eV among these 4 methods, or 10% of their mean size.", "The adsorption energy spans 1.477 eV among these 4 methods, or 51% of their mean size.", "They agree on the sign of each energy that more than one of them gives."], "rates_per_second": {"about": "At 25, 100, 250 and 400 °C, for crossing one copy of that saddle from the site that its barrier counts from, by transition-state theory with no tunnelling or recrossing. Every method takes r²SCAN+rVV10's prefactors, which treat the adatom alone, on a held slab, as a quantum harmonic oscillator. The prefactors haven't been checked against measurements, and an error of 0.1 eV in a barrier changes a rate 49-fold at 25 °C and 5.6-fold at 400 °C.", "hopping, in the easiest direction": {"prefactor": "5.7e12, 5.7e12, 5.6e12, 5.6e12 (from vibrations of 6.3, 6.4 and 6.5 THz at the site, and 5.6 and 8.3 THz across the saddle)", "r²SCAN+rVV10": "1.6e-4, 3.3e-1, 2.0e3, 2.6e5", "rev-vdW-DF2": "6.8e-3, 6.7e0, 1.8e4, 1.4e6", "PBEsol": "3.1e-4, 5.8e-1, 3.0e3, 3.5e5", "HSE06": "5.4e-3, 5.6e0, 1.5e4, 1.2e6", "fastest_over_slowest": "44, 20, 8.6, 5.3"}}, "routes_in_r²SCAN+rVV10": {"barrier for hopping, in the easiest direction": "Routes of this height span the whole plane. On the corrected potential one of them has 2 moves, of 2.0 and 2.0 Å, and advances by (1.6, -2.9) Å."}, "sites_and_saddles_in_r²SCAN+rVV10": {"lowest site": {"place": "the site above Mo", "nearest_neighbours_A": "3 Se at 2.21, 1 Mo at 2.58", "height_over_the_clean_slab's_outermost_atom_A": 0.96, "most_displaced_atom_of_the_slab": "Se, by 0.13 Å", "adatom's_Bader_charge_e": 0.25, "adatom's_Hirshfeld_moment_muB": 0.0, "highest_filled_and_lowest_empty_level_at_the_sampled_k_points_from_the_vacuum_eV": {"r²SCAN+rVV10": [-5.25, -3.68], "HSE06+D3(BJ)": [-5.59, -3.48]}, "atoms_around_the_adatom_A": "Ni 0.00 0.00 0.00; Se 1.75 1.01 -0.90; Se 0.00 -2.02 -0.90; Se -1.75 1.01 -0.90; Mo 0.00 0.00 -2.58; Se 0.00 3.83 -0.96; Se 3.31 -1.91 -0.96; Se -3.31 -1.91 -0.96"}, "saddle of the hop": {"energy_over_the_lowest_site_eV": 0.98, "place": "0.7 Å from a hexagon's centre", "nearest_neighbours_A": "2 Se at 2.13, 1 Se at 2.78, 1 Mo at 2.85", "height_over_the_clean_slab's_outermost_atom_A": 1.06, "most_displaced_atom_of_the_slab": "Se, by 0.23 Å", "adatom's_Bader_charge_e": 0.27, "adatom's_Hirshfeld_moment_muB": 0.0, "highest_filled_and_lowest_empty_level_at_the_sampled_k_points_from_the_vacuum_eV": {"r²SCAN+rVV10": [-4.97, -3.75], "HSE06+D3(BJ)": [-5.4, -3.52]}, "adatom's_rough_share_of_the_motion_along_the_path": 0.93, "atoms_around_the_adatom_A": "Ni 0.00 0.00 0.00; Se -1.08 -1.53 -1.01; Se 0.79 1.70 -1.01; Se 2.24 -1.29 -1.02; Mo -0.96 0.55 -2.63; Se -2.65 1.53 -1.03; Mo 0.62 -2.31 -2.71; Mo 2.31 0.62 -2.71"}, "other site 1": {"energy_over_the_lowest_site_eV": 0.352, "place": "a hexagon's centre", "nearest_neighbours_A": "3 Se at 2.15, 1 Mo at 2.77, 2 Mo at 2.78", "height_over_the_clean_slab's_outermost_atom_A": 0.43, "most_displaced_atom_of_the_slab": "Se, by 0.26 Å", "adatom's_Bader_charge_e": 0.14, "adatom's_Hirshfeld_moment_muB": 0.0, "highest_filled_and_lowest_empty_level_at_the_sampled_k_points_from_the_vacuum_eV": {"r²SCAN+rVV10": [-5.24, -3.81]}, "atoms_around_the_adatom_A": "Ni 0.00 0.00 0.00; Se -1.84 -1.06 -0.29; Se 0.00 2.13 -0.29; Se 1.84 -1.06 -0.29; Mo -1.67 0.96 -1.99; Mo 0.00 -1.93 -1.99; Mo 1.67 0.96 -1.99; Se -3.34 1.93 -0.40; Se 0.00 -3.86 -0.40; Se 3.34 1.93 -0.40; Se -1.63 -0.94 -3.65; Se 0.00 1.88 -3.65; Se 1.63 -0.94 -3.65"}}, "clean_surface": {"band_edges_on_a_Γ_centred_3x3_mesh_from_the_vacuum_eV": {"r²SCAN+rVV10": [-5.58, -4.01], "HSE06+D3(BJ)": [-5.72, -3.81]}, "the_same_at_the_k_points_of_the_adatom's_runs,_which_can_miss_the_edges": {"r²SCAN+rVV10": [-5.69, -3.86], "HSE06+D3(BJ)": [-5.86, -3.64]}}, "free_atom": {"moment_muB": {"r²SCAN+rVV10": 2.0, "rev-vdW-DF2": 2.0, "PBEsol": 2.0, "HSE06+D3(BJ)": 2.0}}, "notes_on_the_results": {"doubts": ["For the free atom, the program warned in rev-vdW-DF2 of unfinished search."]}, "run_times": ["r²SCAN+rVV10 scan of a sheet's lattice constant in the DFT code (3 atoms): 17 s on 8 vCPUs (AMD EPYC).", "r²SCAN+rVV10 relaxation of a clean slab (48 atoms): 177 s on 16 vCPUs (AMD EPYC).", "search for sites and paths on the learned potential PET-OMat-S v1.0.0 (49 atoms): 60 s on 8 vCPUs (AMD EPYC).", "r²SCAN+rVV10 single points that steer the search in the DFT code, 2 runs (49 atoms): 137 to 145 s each on 16 vCPUs (AMD EPYC).", "search for sites and paths on the learned potential PET-MAD-S v1.6.0, corrected to the DFT points so far, 2 runs (49 atoms): 82 to 303 s each on 8 vCPUs (AMD EPYC).", "r²SCAN+rVV10 points that settle a minimum, and its search for lower states, in the DFT code, 2 runs (49 atoms): 320 to 969 s each on 16 vCPUs (AMD EPYC, Intel Xeon).", "r²SCAN+rVV10 points that settle a saddle, and its search for lower states, in the DFT code (49 atoms): 457 s on 16 vCPUs (AMD EPYC).", "r²SCAN+rVV10 single point of a clean slab, with the search for lower states, in the DFT code (48 atoms): 438 s on 16 vCPUs (AMD EPYC 9755).", "r²SCAN+rVV10 states of a free atom in the DFT code (1 atoms): 150 s on 8 vCPUs (AMD EPYC).", "r²SCAN+rVV10 single point of a clean slab, for its band edges, in the DFT code (48 atoms): 9 s on one H200.", "r²SCAN+rVV10 single points for the adatom's vibrations in the DFT code, 2 runs (49 atoms): 249 to 315 s each on 16 vCPUs (Intel Xeon).", "rev-vdW-DF2 scan of a sheet's lattice constant in the DFT code (3 atoms): 22 s on 8 vCPUs (AMD EPYC).", "rev-vdW-DF2 relaxation of a clean slab, 2 runs (48 atoms): 13 to 74 s each on 16 vCPUs (AMD EPYC).", "rev-vdW-DF2 single point of a clean slab, with the search for lower states, in the DFT code (48 atoms): 49 s on 16 vCPUs (AMD EPYC).", "rev-vdW-DF2 states of a free atom in the DFT code (1 atoms): 288 s on 8 vCPUs (AMD EPYC).", "rev-vdW-DF2 points that settle a minimum, and its search for lower states, in the DFT code (49 atoms): 110 s on 16 vCPUs (AMD EPYC).", "rev-vdW-DF2 points that settle a saddle, and its search for lower states, in the DFT code (49 atoms): 165 s on 16 vCPUs (AMD EPYC).", "PBEsol scan of a sheet's lattice constant in the DFT code (3 atoms): 14 s on 8 vCPUs (AMD EPYC).", "PBEsol relaxation of a clean slab, 2 runs (48 atoms): 9 to 67 s each on 16 vCPUs (AMD EPYC).", "PBEsol single point of a clean slab, with the search for lower states, in the DFT code (48 atoms): 39 s on 16 vCPUs (AMD EPYC).", "PBEsol states of a free atom in the DFT code (1 atoms): 58 s on 8 vCPUs (AMD EPYC).", "PBEsol points that settle a minimum, and its search for lower states, in the DFT code (49 atoms): 216 s on 16 vCPUs (Intel Xeon).", "PBEsol points that settle a saddle, and its search for lower states, in the DFT code (49 atoms): 308 s on 16 vCPUs (Intel Xeon).", "HSE06+D3(BJ) single point of a clean slab, with the search for lower states, in the DFT code (48 atoms): 41 s on one H200.", "HSE06+D3(BJ) states of a free atom in the DFT code (1 atoms): 130 s on 8 vCPUs (AMD EPYC).", "HSE06+D3(BJ) single point of a clean slab, for its band edges, in the DFT code (48 atoms): 15 s on one H200.", "HSE06+D3(BJ) single points, with the search for lower states, in the DFT code (49 atoms): 95 s on one H100."]}